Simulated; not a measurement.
{"formula": "ZnS", "space_group": "R3m", "property": "point defect", "of": {"defect": "Ho on Zn's site", "site": ["Zn", "3a", 0, 0, 0.4001]}, "method": {"name": "HSE06 supercell at one k-point, with the atoms held where r²SCAN left them after a search in PBEsol, and corrected for its size, with the 4f electrons of Ho held in the core, as many as Ho³⁺ has", "program": "VASP 6.6.1, with our DFT code for the band gap and the permittivities, and pydefect 0.10.1 for the correction", "known_error": "This sort of defect wasn't checked systematically, but donors' levels deeper than 0.1 eV were 0.3 eV from measured ones on average, and anion vacancies' 0.5 eV; any level at which the 4f shell of Ho gains or loses an electron is missing, and so is any charge that needs one."}, "notes": ["The 4f electrons of Ho are held in the core, so any band edge, level or trapping that they would bring is left out.", "A DX centre isn't ruled out, since the search has missed that deep state of charge −1 in other such donors. Only the nearest neighbours are listed, so longer bonds may be left out.", "The remaining notes are on the crystal's structure and ground state.", "The gap in r²SCAN is typically 20 to 30% too narrow, by our tests."], "caution": "Some of these results are doubtful; see the notes after them.", "values": {"host_band_gap_eV": 3.42, "stable_charges": [1, 0], "further_charges_may_be_stable": true, "transition_levels": [{"charges": "+1/0", "above_valence_band_eV": 3.38, "below_conduction_band_eV": 0.04, "kind": "shallow donor"}]}, "structure": {"cell": {"a": 3.807, "c": 46.802}, "sites": [["Zn", "3a", 0, 0, 0], ["Zn", "3a", 0, 0, 0.1334], ["Zn", "3a", 0, 0, 0.2667], ["Zn", "3a", 0, 0, 0.4001], ["Zn", "3a", 0, 0, 0.5335], ["S", "3a", 0, 0, 0.0499], ["S", "3a", 0, 0, 0.1833], ["S", "3a", 0, 0, 0.3166], ["S", "3a", 0, 0, 0.45], ["S", "3a", 0, 0, 0.5834]], "relaxed_in": "r²SCAN", "starting_structure": "a measured one from the Crystallography Open Database"}, "ground_state": {"method": "r²SCAN", "program": "our DFT code", "energy_above_hull_meV_per_atom": 0, "magnetic_order": "none"}, "notes_on_the_results": {"notes": ["Charges from +1 to −3 were calculated, in a supercell of 70 atoms whose images lie 10.1 Å apart. There, at one k-point, VASP relaxed 20 defect structures with PBEsol, and then, with r²SCAN, the best at each charge that the defect held. A relaxation stops, often at its first step in the second functional, once it is predicted to gain under 4 meV more in the first or 8 meV in the second, and that gain is counted. One that runs out of steps may have up to 50 meV left. The size correction (after Kumagai and Oba) uses a static permittivity of 8.3 to 8.7 by axis. Of three sites it is on the one that is lowest at a charge of +1, by 0.02 and 0.07 eV in PBEsol. Its other charges were started only there, and on another site its levels may differ. Of the five sites that Zn has, only three were calculated.", "VASP then ran HSE06 on four of the defect's structures and on the perfect cell, with the atoms held. Those are the states that were stable in r²SCAN or might become so, and the hybrid hasn't tested any other charge. The valence-band top is the perfect cell's highest level, moved by r²SCAN's step from its k-point to the true top, and the gap of 3.4 eV is HSE06's by our DFT code.", "As the Fermi level rises through the gap, the defect's charge goes from +1 to 0. (+1/0) is shallow: no deeper state of its electron was found, and a hydrogen-like model with a calculated band mass of 0.21 free-electron masses binds it by roughly 0.039 eV. No negative state was found to be stable in the gap (though the crossing (+1/−1) lies only 0.06 eV inside the conduction band).", "Counting from the valence-band top, the study from r²SCAN's energies, in the same gap, has (+1/0) shallow, about 0.039 eV from its own band's edge by a hydrogen-like model; (0/−1) at 3.40 eV.", "At a charge of +1, it has 4 S at 2.56 Å, where Zn had 4 S at 2.33 Å.", "A shallow level's depth isn't the hybrid's own, since the model takes its mass and permittivity from the study in r²SCAN. HSE06 often makes so wide a gap too narrow, by a few tenths of an eV or, in the widest, by over 2 eV, so levels may lie further from one edge or both than is given, and one just inside the true gap may be missed.", "Another form of this crystal is 2 meV per atom lower, so this one may be unstable to a distortion that this supercell can't hold."]}, "run_times": {"this_property": ["Our DFT code, r²SCAN single point (10 atoms, 64 k-points): 6 s on 4 vCPUs (Intel Xeon).", "Our DFT code, HSE06 single point (10 atoms, 64 k-points): 31 s on 16 vCPUs (Intel Xeon).", "Our DFT code, r²SCAN single point with band energies (10 atoms, 121 k-points, bands at 4 k-points): 17 s on 4 vCPUs (Intel Xeon).", "Our DFT code, r²SCAN DFPT Γ-point phonons, permittivity and Born charges with their ground state (10 atoms, 100 k-points, 240-point k-mesh for the field's response in a reduced basis): 8.2 min on 16 vCPUs (Intel Xeon).", "pydefect, finite-size charge corrections, 31 runs: 2 to 4 s each on 4 vCPUs (AMD EPYC), summing to 79 s.", "Its runs, timed or not, include those on the perfect crystal, and the semilocal search for the defect's structures."]}}